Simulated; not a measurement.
{"formula": "BaPbNiF6", "space_group": "P3", "property": "relaxed structure and formation energy", "method": {"name": "r²SCAN+U (U = 2.4 eV on Ni)", "program": "dft", "known_error": "On oxides and halides with a U in our tests, it missed measured formation enthalpies by 0.03 eV per atom and volumes by 1% on average. Its competing phases and elements may have used any of our builds. Put on one zero, their energies agreed within 0.13 meV per atom in nine of ten, but about one magnetic run in fifty ended in another state."}, "notes": ["The values with spin–orbit coupling rest on a further run, with no atom moved and the spins started along c. All the others leave it out. In our tests on four compounds of Pb, formation energies lay 0.12 eV per atom below measured enthalpies on average without the coupling, and 0.03 below with it.", "The hull is built from a list of measured and predicted phases of these elements, in the same method. Most of those were relaxed by a learned potential and then loosely by DFT, which in a few left the potential's cell as it was.", "The energies of the metals with a U, and of O₂, F₂ and Cl₂, each have a shift that is fitted to measured formation enthalpies.", "In our tests on fluorides of Cr and Co, the method favoured the metal's higher valence by about 0.2 eV per metal atom, which bears on the energy above the hull.", "A label such as F1 counts that element's sites, in the structure's order.", "The formation energy is relative to bcc Ba, fcc Pb, Ni's fitted energy and F₂'s fitted energy.", "Our list of phases has no other structure of this formula, so none was compared.", "In our tests on five chlorides and bromides, the gap in r²SCAN with a U was up to 1.5 eV too narrow. We have tested no fluoride, whose gap may be several eV too narrow.", "With spin–orbit coupling a gap in r²SCAN+U is usually too narrow, so it needn't be nearer the real one than the gap without.", "r²SCAN+U can choose the wrong magnetic order, or give one to a crystal that really has none."], "caution": "Some of these results are doubtful; see the notes after them.", "structure": {"cell": {"a": 5.78, "c": 4.468}, "sites": [["Ba", "1a", 0, 0, 0], ["Pb", "1b", "1/3", "2/3", 0.4827], ["Ni", "1c", "2/3", "1/3", 0.3002], ["F", "3d", 0.0122, 0.4677, 0.071], ["F", "3d", 0.3239, 0.2163, 0.521]], "relaxed_in": "r²SCAN+U (U = 2.4 eV on Ni)", "before_relaxation": {"source": "a calculated one from the Alexandria database", "space_group": "P1", "cell": {"a": 4.717, "b": 5.686, "c": 5.706, "alpha": 117.24, "beta": 90.14, "gamma": 90.38}, "sites": [["Ba", "1a", 0, 0, 0], ["Pb", "1a", 0.5155, 0.6748, 0.3431], ["Ni", "1a", 0.6757, 0.3381, 0.673], ["F", "1a", 0.4573, 0.6726, 0.8935], ["F", "1a", 0.4634, 0.0996, 0.7817], ["F", "1a", 0.4631, 0.2253, 0.3278], ["F", "1a", 0.9007, 0.4719, 0.0179], ["F", "1a", 0.9063, 0.0027, 0.4658], ["F", "1a", 0.9056, 0.5572, 0.5458]]}}, "values": {"formation_energy_eV_per_atom": -3.026, "energy_above_hull_meV_per_atom": 14, "band_gap_eV": 5.06, "gap_is_direct": false, "least_direct_gap_eV": 5.11, "density_g_per_cm3": 6.64, "volume_Å3_per_atom": 14.36, "magnetic_order": "ferromagnetic", "kind_of_order_is_decided_in_this_method": false, "net_moment_μB_per_formula_unit": 2.0, "formation_energy_with_spin_orbit_eV_per_atom": -2.984, "band_gap_with_spin_orbit_eV": 4.71, "dimensions_of_bonding": 3, "is_polar": true, "nearest_neighbours_Å": {"Ni–F": 2.0, "Pb–F": 2.45, "Ba–F": 2.69}, "neighbours": {"Ba": "12 F at 2.69 to 3.13 Å [distorted BaF₁₂ anticuboctahedron]", "Pb": "6 F (3 at 2.45 and 3 at 2.58 Å) [3 more F at 3.09 Å]", "Ni": "6 F (3 at 2.00 and 3 at 2.02 Å) [NiF₆ octahedron, angles 81 to 98°]", "F1": "1 Ni at 2.02 Å, 1 Pb at 2.45 Å and 2 Ba at 2.69 and 3.13 Å", "F2": "1 Ni at 2.00 Å, 1 Pb at 2.58 Å and 2 Ba at 2.70 and 2.85 Å"}, "shortest_distances_of_other_pairs_Å": {"Pb–Ni": 3.44, "Ba–Ni": 3.6, "Ba–Pb": 3.97}, "lowest_mixture_of_other_formulas": [{"formula": "Ba6Ni7F26", "space_group": "Immm", "share_of_atoms": 0.619, "formation_energy_eV_per_atom": -3.204, "structure_is_by_analogy": true}, {"formula": "PbF2", "space_group": "Fm-3m", "share_of_atoms": 0.333, "formation_energy_eV_per_atom": -2.571, "structure_is_from": "the Materials Project"}, {"formula": "BaF2", "space_group": "Fm-3m", "share_of_atoms": 0.048, "formation_energy_eV_per_atom": -4.197, "structure_is_from": "the Materials Project"}], "energy_above_that_mixture_meV_per_atom": 14}, "notes_on_the_results": {"notes": ["DFT reaches this structure both by itself and after a learned potential has taken the relaxation's first steps. No distortion of lower symmetry was looked for, except any that an order of spins or orbitals brings, so the crystal may be unstable against one.", "Another state ties with parallel spins, which are shown by convention.", "The lowest orders that were compared lie within 1 meV per magnetic atom of each other, so in this method the crystal would order only below about 10 K, if at all, unless other pairs of spins couple more strongly.", "The crystal's relaxation began in space group P1 with 9 atoms in the primitive cell, and ended within 0.03 Å of the higher symmetry of space group P3.", "Through its 12 F, Ba shares faces with 2 Ba, 3 Pb and 3 Ni, and corners with 6 Ba, 3 Pb and 3 Ni. Through its 6 F, Pb shares faces with 3 Ba, edges with 3 Ni, and corners with 3 Ba. Through its 6 F, Ni shares faces with 3 Ba, edges with 3 Pb, and corners with 3 Ba.", "The magnetic order is undecided, since the lowest states are too close to rank with confidence.", "The gap depends on the order: in r²SCAN+U and on the same k-points, another state, with opposed spins and no net moment, has a gap that is 0.14 eV wider.", "Occupations of the d shells' natural orbitals, out of 1 for each spin, with U = 2.4 eV on Ni: Ni, majority 1.00 × 5 and minority 1.00 × 3, 0.11 × 2.", "The band gap is indirect, from a point near k = (0.66, −0.34, 0.37) to L. Both edges of the gap belong to the minority spin. The least direct gap within one spin lies at a point near k = (0.65, −0.34, 0.49). Here k is in the reciprocal axes of the conventional cell."]}, "run_times": {"relaxation_and_ground_state": ["The learned potential PET-OMat, first guess at the structure, which DFT may not use (9 atoms): 11 s on 4 vCPUs (AMD EPYC).", "r²SCAN+U single point, 6 runs (9 atoms): from 17 s (80 k-points, light settings) to 25 s (72 k-points, spin-polarised) on 4 vCPUs (Intel Xeon), summing to 2.2 min.", "r²SCAN+U single point, 5 runs (spin-polarised): from 12 s (18 atoms, 48 k-points, light settings) to 41 s (18 atoms, 175 k-points) on 16 vCPUs (Intel Xeon), summing to 1.8 min.", "r²SCAN+U relaxation, 6 runs (spin-polarised): from 13 s (9 atoms, 72 k-points, 6 steps) to 38 s (9 atoms, 350 k-points, 2 steps) on 16 vCPUs (Intel Xeon), summing to 2.7 min.", "r²SCAN+U single point with band energies, 3 runs (9 atoms, 350 k-points, spin-polarised): from 31 s (bands at 15 k-points) to 60 s (bands at 262 k-points) on 16 vCPUs (Intel Xeon), summing to 2.1 min.", "r²SCAN+U single point with band energies (9 atoms, 60 k-points, bands at 19 k-points, spin-polarised): 31 s on 4 vCPUs (Intel Xeon).", "r²SCAN+U+SOC single point with band energies, 2 runs (9 atoms, 60 k-points): 31 s (bands at 19 k-points) and 50 s (with a search for the band edges over many further k-points) on 16 vCPUs (Intel Xeon).", "Together these used 2.3 vCPU-hours."]}}